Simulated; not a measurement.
{"formula": "ZrCu4Ag", "space_group": "F-43m", "property": "vacancy", "of": {"defect": "Ag vacancy", "ends_as": "Cu on Ag's site beside a vacancy of Cu", "charge": 0}, "method": {"name": "r²SCAN supercell, relaxed in a fixed cell", "program": "dft", "known_error": "In 25 pure metals the vacancy's energy was 0.3 eV from the measured one on average and up to 1.1 eV off; no alloy or metallic compound was checked, and of magnetic compounds only two oxides, whose O vacancies were 0.3 and 0.9 eV too high."}, "notes": ["It is in a supercell of 48 atoms that repeats every 9.8 Å.", "In the compound the chemical potential of Ag is at most its element's, and wherever it is lower, the vacancy costs less by as much."], "values": {"formation_energy_with_its_atom_put_in_its_element_eV": 1.4, "the_same_with_no_atom_moved_eV": 2.04, "element_as": "fcc Ag (space group Fm-3m)", "change_of_net_moment_muB": 0.0}, "structure": {"cell": {"a": 6.935}, "sites": [["Zr", "4a", 0, 0, 0], ["Cu", "16e", 0.6244, 0.6244, 0.6244], ["Ag", "4c", 0.25, 0.25, 0.25]], "relaxed_in": "r²SCAN", "starting_structure": "a calculated one from the Materials Project"}, "ground_state": {"method": "r²SCAN", "program": "dft", "energy_above_hull_meV_per_atom": 0, "magnetic_order": "none"}, "notes_on_the_results": {"notes": ["Relaxing moves the nearest atoms: 12 Cu by 0.01 to 2.83 Å inwards; 4 Zr by 0.05 Å inwards on average. One Cu atom moves into the empty site and leaves its own, so the defect is an antisite beside a vacancy of Cu. The distances that shorten by 0.4 Å or more, to under 3.6 Å, are 1 Cu–Zr from 4.50 to 2.93 Å, 1 Cu–Zr from 5.69 to 2.93 Å, 2 Cu–Cu from 5.48 to 2.82 Å, 2 Cu–Cu from 4.90 to 2.84 Å and 4 Cu–Cu from 4.25 to 2.84 Å.", "A learned potential (PET-OMat) gave DFT its first guess. It also pushed the atoms around this vacancy to look for other minima, and the lowest that it reached in that way led DFT to the form that counts. Such a search can miss a still lower one. Also relaxed: the same site from its first guess, 0.61 eV higher (its largest move is Zr's 0.05 Å). That comparison is only on the relaxation's coarser k-points."]}, "run_times": {"this_property": ["The learned potential PET-OMat, relaxations of a supercell with a vacancy (47 atoms, 1 defect position): 37 s on 16 vCPUs (AMD EPYC).", "r²SCAN relaxation in a fixed cell, 3 runs (3×3×3 k-mesh): from 18 s (47 atoms, 3 steps) to 43 s (47 atoms, 4 steps) on 16 vCPUs (AMD EPYC), summing to 1.7 min.", "r²SCAN single point, 5 runs (47 atoms): from 26 s (3×3×3 k-mesh, spin-polarised) to 3.0 min (6×6×6 k-mesh) on 16 vCPUs (AMD EPYC), summing to 6.4 min.", "r²SCAN single point (47 atoms, 3×3×3 k-mesh): 39 s on 4 vCPUs (AMD EPYC).", "r²SCAN single point, 2 runs (6 atoms): 6 s (6×6×6 k-mesh) and 15 s (12×12×12 k-mesh) on 4 vCPUs (Intel Xeon).", "Together these used 2.4 vCPU-hours.", "Its runs, timed or not, include those on the perfect crystal, but not any shared ones behind its element's energy."]}}